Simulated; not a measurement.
{"formula": "Cs2MnAuCl6", "space_group": "I4/mmm", "property": "relaxed structure and formation energy", "method": {"name": "r²SCAN+U+rVV10 (U = 1.7 eV on Mn)", "program": "dft", "known_error": "On oxides and halides with a U in our tests, it missed measured formation enthalpies by 0.03 eV per atom and volumes by 2% on average. Its competing phases and elements may have used any of our builds. Put on one zero, their energies agreed within 0.13 meV per atom in nine of ten, but about one magnetic run in fifty ended in another state."}, "notes": ["A learned potential took the relaxation's first steps, and DFT finished it. No distortion of lower symmetry was looked for, except any that an order of spins or orbitals brings, so the crystal may be unstable against one.", "The values with spin–orbit coupling rest on a further run, with no atom moved and the spins started along c. All the others leave it out.", "The hull is built from a list of measured and predicted phases of these elements, in the same method. Most of those were relaxed by a learned potential and then loosely by DFT, which in a few left the potential's cell as it was.", "The energies of the metals with a U, and of O₂, F₂ and Cl₂, each have a shift that is fitted to measured formation enthalpies.", "A label such as Cl1 counts that element's sites, in the structure's order.", "The formation energy is relative to bcc Cs, Mn's fitted energy, fcc Au and Cl₂'s fitted energy.", "Our list of phases has no other structure of this formula, so none was compared.", "r²SCAN+U+rVV10 can choose the wrong magnetic order, or give one to a crystal that really has none."], "caution": "Some of these results are doubtful; see the notes after them.", "values": {"formation_energy_eV_per_atom": -1.567, "energy_above_hull_meV_per_atom": 50, "band_gap_eV": 0.53, "gap_is_direct": false, "least_direct_gap_eV": 0.67, "density_g_per_cm3": 4.42, "volume_Å3_per_atom": 27.42, "magnetic_order": "ferrimagnetic", "kind_of_order_is_decided_in_this_method": true, "net_moment_μB_per_formula_unit": 4.0, "formation_energy_with_spin_orbit_eV_per_atom": -1.564, "band_gap_with_spin_orbit_eV": 0.57, "dimensions_of_bonding": 3, "is_polar": false, "nearest_neighbours_Å": {"Mn–Cl": 2.37, "Au–Cl": 2.46, "Cs–Cl": 3.57}, "neighbours": {"Cs": "12 Cl (4 at 3.57 and 8 at 3.70 Å) [CsCl₁₂ cuboctahedron]", "Mn": "6 Cl (2 at 2.37 and 4 at 2.57 Å) [MnCl₆ octahedron]", "Au": "6 Cl (4 at 2.46 and 2 at 3.06 Å) [AuCl₄ square]", "Cl1": "1 Mn at 2.37 Å, 1 Au at 3.06 Å (Mn–Cl–Au 180°) and 4 Cs at 3.57 Å", "Cl2": "1 Au at 2.46 Å, 1 Mn at 2.57 Å (Au–Cl–Mn 180°) and 4 Cs at 3.70 Å"}, "lowest_mixture_of_other_formulas": [{"formula": "CsAuCl3", "space_group": "I4/mmm", "share_of_atoms": 0.5, "formation_energy_eV_per_atom": -1.253, "structure_is_from": "the Materials Project"}, {"formula": "CsMnCl3", "space_group": "R-3m", "share_of_atoms": 0.5, "formation_energy_eV_per_atom": -1.982, "structure_is_from": "the Materials Project"}], "energy_above_that_mixture_meV_per_atom": 50}, "structure": {"cell": {"a": 7.108, "c": 10.855}, "sites": [["Cs", "4d", 0, 0.5, 0.25], ["Mn", "2a", 0, 0, 0], ["Au", "2b", 0, 0, 0.5], ["Cl", "4e", 0, 0, 0.2179], ["Cl", "8h", 0.2554, 0.2554, 0]], "relaxed_in": "r²SCAN+U+rVV10 (U = 1.7 eV on Mn)", "before_relaxation": {"source": "a calculated one from the Alexandria database", "space_group": "I4/mmm", "cell": {"a": 7.775, "c": 10.392}, "sites": [["Cs", "4d", 0, 0.5, 0.25], ["Mn", "2a", 0, 0, 0], ["Au", "2b", 0, 0, 0.5], ["Cl", "4e", 0, 0, 0.2762], ["Cl", "8h", 0.2074, 0.2074, 0]]}}, "notes_on_the_results": {"notes": ["The crystal's relaxation moved far from the starting structure.", "Through its 6 Cl, Mn shares corners with 6 Au. Through its 6 Cl, Au shares corners with 6 Mn. That count leaves out Cs.", "Occupations of the d shells' natural orbitals, out of 1 for each spin, with U = 1.7 eV on Mn: Mn, majority 1.00 × 3, 0.97, 0.94 and minority 0.14, 0.10, 0.04 × 2, 0.03.", "The band gap is indirect, from a point near k = (0.27, 0, 0) to a point near k = (0.5, 0, 0). At their nearest, the two edges' k-points lie 0.20 Å⁻¹ apart. Both edges of the gap belong to the majority spin. The least direct gap within one spin lies at a point near k = (0.44, 0, 0). Here k is in the reciprocal axes of the conventional cell.", "The crystal has moments on Au, which has no U, and in our tests on such compounds the gap in r²SCAN+U+rVV10 was typically a third of HSE06's."]}, "run_times": {"relaxation_and_ground_state": ["The learned potential PET-OMat, first guess at the structure, which DFT may not use (10 atoms): 9 s on 4 vCPUs (AMD EPYC).", "r²SCAN+U+rVV10 single point, 8 runs (spin-polarised): from 14 s (10 atoms, 3×3×3 k-mesh) to 34 s (20 atoms, 32 k-points, light settings) on 4 vCPUs (Intel Xeon), summing to 2.5 min.", "r²SCAN+U+rVV10 single point, 8 runs (spin-polarised): from 13 s (20 atoms, 32 k-points, light settings) to 2.1 min (40 atoms, 96 k-points) on 16 vCPUs (Intel Xeon), summing to 4.9 min.", "r²SCAN+U+rVV10 search for the lowest filling of the orbitals (10 atoms, 2×2×2 k-mesh, spin-polarised, light settings): 22 s on 4 vCPUs (Intel Xeon).", "r²SCAN+U+rVV10 relaxation (10 atoms, 3×3×3 k-mesh, spin-polarised, 7 steps): 31 s on 4 vCPUs (Intel Xeon).", "r²SCAN+U+rVV10 relaxation, 8 runs (spin-polarised): from 17 s (10 atoms, 5×5×5 k-mesh, 5 steps) to 2.8 min (40 atoms, 96 k-points, 2 steps) on 16 vCPUs (Intel Xeon), summing to 9.7 min.", "r²SCAN+U+rVV10 single point with band energies, 2 runs (10 atoms, 144 k-points, spin-polarised): 13 s (bands at 63 k-points) and 17 s (bands at 15 k-points) on 16 vCPUs (Intel Xeon).", "r²SCAN+U+rVV10 single point with band energies (10 atoms, 75 k-points, bands at 13 k-points, spin-polarised): 20 s on 4 vCPUs (Intel Xeon).", "r²SCAN+U+rVV10+SOC single point with band energies (10 atoms, 75 k-points, bands at 13 k-points): 13 s on 16 vCPUs (Intel Xeon).", "Together these used 4.3 vCPU-hours."]}}